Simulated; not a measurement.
{"material": "KTa₀.₂₅Nb₀.₇₅O₃/KTaO₃ on SrTiO₃(001)", "family": "junctions of perovskite oxides", "design": {"substrate": "SrTiO3", "face": "001", "first": "KTa0.25Nb0.75O3", "second": "KTaO3"}, "junction": "KTa₀.₂₅Nb₀.₇₅O₃/KTaO₃ on SrTiO₃(001)", "structure": "perovskite", "substrate": "SrTiO₃", "face": "(001)", "method": {"program": "dft", "version": "0.2.0 for most permittivities and relaxations of superlattices", "settings": "PAW at 520 eV. Each layer is relaxed in r²SCAN as a strained bulk crystal. Its band edges are those of a dielectric-dependent hybrid, which is PBE0 with its share of exact exchange set once to the inverse of the layer's electronic permittivity in r²SCAN. r²SCAN adds the shifts from a finer k-mesh and from spin–orbit coupling. The potentials at the atoms of an r²SCAN superlattice line up the two layers, whose middles are held while the interfaces relax, and the barriers are the mean of its two interfaces'."}, "check_against_measurements": {"summary": "The barrier for holes was compared with five measured junctions (Schafranek et al., 2011; Treske et al., 2015; Baniecki et al., 2017; Kim et al., 2019; Hoffmann et al., 2026), which are too few for a verdict. Two of the five are photoemission values that their authors think 0.3 and 0.4 eV too small, and two more junctions were left out since laboratories disagree. Its mean error was 0.58 eV in a value, more than the measured values' mean size of 0.34 eV, and 0.43 eV in a change between two junctions, which beats predicting no change (0.73 eV) only through one of the five. Two barriers calculated as 1.1 eV were measured as 0.16 and 0.30 eV, and one calculated as −0.54 eV as 0.15 eV. HSE06, which hadn't been chosen beforehand, did better on the same five, with 0.37 eV in a value and 0.16 eV in a change. The barrier for electrons did worse than predicting no change, with a mean error of 1.2 eV on six junctions, whose values were derived from valence offsets and gaps, or from tunnelling fits that their authors call underestimates (Kim et al., 2017 and 2019; Cho et al., 2021). Alloys and the gaps are unchecked.", "properties": {"barrier for holes": {"bar": "missed, with too few cases, an error in a change of 0.43 eV, against a bar of 0.35 and 0.73 for predicting no change, and an error in a value of 0.58 eV, against a bar of 0.17", "least_change_taken_as_resolved": "0.75 eV"}}, "failed": {"barrier for electrons": "an error in a change of 0.83 eV, against a bar of 0.13 and 0.27 for predicting no change"}}, "warnings": "An alloy is one small ordered cell, the interfaces are undoped, and the atoms don't vibrate. Whether a layer could be grown, or would relax its strain, separate or take another structure, is untested. Each bulk layer keeps a centre of inversion, so a ferroelectric is calculated unpolarised. The superlattice's free planes can polarise. In five junctions with a titanate, barring their moves in the plane changed the r²SCAN line-up by up to 0.05 eV. Relaxed in the DFT code's r²SCAN, eleven alloys' lattice constants lay from 0.1% below to 0.8% above the interpolated ones, so an alloy's strains can be out by that much. Two B cations in equal amounts are in rock-salt order, whose gap may be far from a random alloy's. The layers share an AO plane at one interface and a BO₂ plane at the other, and the barriers are the mean of the two. Those planes leave no charge even where the cations' valences differ, so any electron gas is left out.", "definitions": "The barrier for electrons is the second layer's conduction edge less the first's, and that for holes is the first's valence edge less the second's. Of the four methods, the last is the result, and the only one that the check against measurements speaks of. The substrate only sets the lattice in the plane. Strain is positive under tension, against a lattice that in an alloy is interpolated linearly between calculated ones.", "barriers_from_the_first_layer_into_the_second_eV": {"r²SCAN": {"electrons": 0.586, "holes": 0.028}, "HSE06": {"electrons": 0.657, "holes": 0.026}, "dielectric-dependent hybrid": {"electrons": 0.703, "holes": 0.154}, "that hybrid with spin–orbit coupling": {"electrons": 0.579, "holes": 0.158}}, "calculated_alignment": "straddling (type I)", "layers": [{"material": "KTa₀.₂₅Nb₀.₇₅O₃", "is_an_ordered_model_of_an_alloy": true, "strains_along_the_cell_vectors_in_the_plane_percent": [-2.21, -2.21], "principal_strains_in_the_plane_percent": [-2.21, -2.21], "strain_along_the_growth_percent": 0.89, "mean_bonds_A": {"Ta–O": 1.973, "Nb–O": 1.974}, "mean_B_O_B_angles_degrees": {"in the plane": 180.0, "across the plane": 180.0}, "electronic_permittivity_r2scan": 5.43, "share_of_exact_exchange": 0.184, "orbitals_of_the_edges_r2scan": {"valence": {"O 2p": 0.999}, "conduction": {"Ta 5d": 0.012, "Nb 4d": 0.988}}, "gap_eV": {"r²SCAN": 2.067, "HSE06": 2.957, "dielectric-dependent hybrid": 3.143, "that hybrid with spin–orbit coupling": 3.118}, "structure_before_relaxing_A": {"symbols": ["O", "O", "O", "O", "O", "O", "O", "O", "O", "O", "O", "O", "Ta", "Nb", "Nb", "Nb", "K", "K", "K", "K"], "cell": [[5.524, 0.0, 0.0], [0.0, 5.524, 0.0], [0.0, 0.0, 8.096982]], "positions": [[1.2429, 1.5191, -0.202422], [4.0049, 1.2429, 0.202422], [1.5191, 4.2811, -0.202422], [4.2811, 4.0049, 0.202422], [0.276204, 0.0, 2.024245], [2.485796, 2.762, 2.024245], [1.2429, 1.5191, 4.250913], [4.0049, 1.2429, 3.846069], [1.5191, 4.2811, 4.250913], [4.2811, 4.0049, 3.846069], [-0.276204, 0.0, 6.072736], [3.038204, 2.762, 6.072736], [0.0, 0.0, 0.0], [2.762, 2.762, 0.0], [0.0, 0.0, 4.048491], [2.762, 2.762, 4.048491], [2.762, 0.0, 2.024245], [0.0, 2.762, 2.024245], [2.762, 0.0, 6.072736], [0.0, 2.762, 6.072736]]}, "structure_after_relaxing_A": {"symbols": ["O", "O", "O", "O", "O", "O", "O", "O", "O", "O", "O", "O", "Ta", "Nb", "Nb", "Nb", "K", "K", "K", "K"], "cell": [[5.524, 0.0, 0.0], [0.0, 5.524, 0.0], [-1.6e-05, -1.5e-05, 8.059906]], "positions": [[1.381105, 1.381789, 8.059885], [4.142201, 1.381126, 2.7e-05], [1.381783, 4.142859, 8.059879], [4.142879, 4.142196, 2.1e-05], [4e-05, 1e-06, 2.010601], [2.761947, 2.761992, 2.017287], [1.379913, 1.380607, 4.029972], [4.143381, 1.379917, 4.02993], [1.380603, 4.144068, 4.029976], [4.144071, 4.143378, 4.029933], [5.523944, -1.6e-05, 6.049305], [2.762037, 2.761993, 6.042619], [-0.0, 0.0, -0.0], [2.762, 2.762, -0.0], [-8e-06, -8e-06, 4.029953], [2.761992, 2.761992, 4.029953], [2.762004, -1.4e-05, 2.017676], [-1.6e-05, 2.761997, 2.017677], [2.76198, -1e-06, 6.04223], [0.0, 2.761988, 6.042229]]}}, {"material": "KTaO₃", "is_an_ordered_model_of_an_alloy": false, "strains_along_the_cell_vectors_in_the_plane_percent": [-2.11, -2.11], "principal_strains_in_the_plane_percent": [-2.11, -2.11], "strain_along_the_growth_percent": 0.8, "mean_bonds_A": {"Ta–O": 1.972}, "mean_B_O_B_angles_degrees": {"in the plane": 179.8, "across the plane": 180.0}, "electronic_permittivity_r2scan": 4.86, "share_of_exact_exchange": 0.206, "orbitals_of_the_edges_r2scan": {"valence": {"O 2p": 0.999}, "conduction": {"Ta 5d": 1.0}}, "gap_eV": {"r²SCAN": 2.68, "HSE06": 3.64, "dielectric-dependent hybrid": 3.999, "that hybrid with spin–orbit coupling": 3.854}, "structure_before_relaxing_A": {"symbols": ["O", "O", "O", "O", "O", "O", "O", "O", "O", "O", "O", "O", "Ta", "Ta", "Ta", "Ta", "K", "K", "K", "K"], "cell": [[5.524, 0.0, 0.0], [0.0, 5.524, 0.0], [0.0, 0.0, 8.082705]], "positions": [[1.2429, 1.5191, -0.202078], [4.0049, 1.2429, 0.202078], [1.5191, 4.2811, -0.202078], [4.2811, 4.0049, 0.202078], [0.276186, 0.0, 2.020676], [2.485814, 2.762, 2.020676], [1.2429, 1.5191, 4.24343], [4.0049, 1.2429, 3.839274], [1.5191, 4.2811, 4.24343], [4.2811, 4.0049, 3.839274], [-0.276186, 0.0, 6.062029], [3.038186, 2.762, 6.062029], [0.0, 0.0, 0.0], [2.762, 2.762, 0.0], [0.0, 0.0, 4.041352], [2.762, 2.762, 4.041352], [2.762, 0.0, 2.020676], [0.0, 2.762, 2.020676], [2.762, 0.0, 6.062029], [0.0, 2.762, 6.062029]]}, "structure_after_relaxing_A": {"symbols": ["O", "O", "O", "O", "O", "O", "O", "O", "O", "O", "O", "O", "Ta", "Ta", "Ta", "Ta", "K", "K", "K", "K"], "cell": [[5.524, 0.0, 0.0], [0.0, 5.524, 0.0], [0.0, 0.0, 8.043456]], "positions": [[1.378832, 1.383162, 8.042561], [4.140832, 1.378838, 0.000896], [1.383168, 4.145162, 8.042561], [4.145168, 4.140838, 0.000896], [0.00083, 0.000186, 2.010864], [2.76117, 2.762186, 2.010864], [1.378832, 1.383162, 4.022624], [4.140832, 1.378838, 4.020832], [1.383168, 4.145162, 4.022624], [4.145168, 4.140838, 4.020832], [5.52317, -0.000186, 6.032592], [2.76283, 2.761814, 6.032592], [0.0, 0.0, -0.0], [2.762, 2.762, -0.0], [0.0, 0.0, 4.021728], [2.762, 2.762, 4.021728], [2.761977, -3e-06, 2.010864], [2.3e-05, 2.761997, 2.010864], [2.762023, 3e-06, 6.032592], [-2.3e-05, 2.762003, 6.032592]]}}], "superlattice": {"thicknesses_A": {"KTa₀.₂₅Nb₀.₇₅O₃": 22.2, "KTaO₃": 26.1}, "atoms_held": [1, 3, 6, 8, 11, 14, 17, 20, 23, 26, 29, 31, 34, 36, 39, 42, 45, 48, 51, 53, 56, 59, 63, 66, 70, 73, 76, 79, 82, 85, 89, 92, 95, 98, 102, 105, 108, 111, 115, 118], "structure_before_relaxing_A": {"symbols": ["O", "O", "O", "O", "O", "O", "O", "O", "O", "O", "O", "O", "O", "O", "O", "O", "O", "O", "O", "O", "O", "O", "O", "O", "O", "O", "O", "O", "O", "O", "O", "O", "O", "Ta", "Ta", "Ta", "Nb", "Nb", "Nb", "Nb", "Nb", "Nb", "Nb", "Nb", "K", "K", "K", "K", "K", "K", "K", "K", "K", "K", "K", "O", "O", "O", "O", "O", "O", "O", "O", "O", "O", "O", "O", "O", "O", "O", "O", "O", "O", "O", "O", "O", "O", "O", "O", "O", "O", "O", "O", "O", "O", "O", "O", "O", "O", "O", "O", "O", "O", "O", "Ta", "Ta", "Ta", "Ta", "Ta", "Ta", "Ta", "Ta", "Ta", "Ta", "Ta", "Ta", "Ta", "K", "K", "K", "K", "K", "K", "K", "K", "K", "K", "K", "K", "K"], "cell": [[5.524, 0.0, 0.0], [0.0, 5.524, 0.0], [-4.4e-05, -4.1e-05, 48.305974]], "positions": [[1.381077, 1.381763, 48.305953], [1.381105, 1.381789, 8.059885], [1.381089, 1.381774, 16.119791], [4.142185, 1.381111, 8.059933], [4.142169, 1.381096, 16.119839], [1.381755, 4.142833, 48.305947], [1.381783, 4.142859, 8.059879], [1.381767, 4.142844, 16.119785], [4.142863, 4.142181, 8.059927], [4.142847, 4.142166, 16.119833], [4e-05, 1e-06, 2.010601], [2.4e-05, 5.523986, 10.070507], [8e-06, 5.523971, 18.130413], [2.761947, 2.761992, 2.017287], [2.761931, 2.761977, 10.077193], [2.761915, 2.761962, 18.137099], [1.379913, 1.380607, 4.029972], [1.379897, 1.380592, 12.089878], [1.379881, 1.380577, 20.149784], [4.143381, 1.379917, 4.02993], [4.143365, 1.379902, 12.089836], [4.143349, 1.379887, 20.149742], [1.380603, 4.144068, 4.029976], [1.380587, 4.144053, 12.089882], [1.380571, 4.144038, 20.149788], [4.144071, 4.143378, 4.029933], [4.144055, 4.143363, 12.089839], [4.144039, 4.143348, 20.149745], [5.523944, 5.523984, 6.049305], [5.523928, 5.523969, 14.109211], [2.762037, 2.761993, 6.042619], [2.762021, 2.761978, 14.102525], [2.762005, 2.761963, 22.162431], [0.0, 0.0, 0.0], [5.523984, 5.523985, 8.059906], [5.523968, 5.52397, 16.119812], [2.761984, 2.761985, 8.059906], [2.761968, 2.76197, 16.119812], [5.523992, 5.523992, 4.029953], [5.523976, 5.523977, 12.089859], [5.52396, 5.523962, 20.149765], [2.761992, 2.761992, 4.029953], [2.761976, 2.761977, 12.089859], [2.76196, 2.761962, 20.149765], [2.762004, 5.523986, 2.017676], [2.761988, 5.523971, 10.077582], [2.761972, 5.523956, 18.137488], [5.523984, 2.761997, 2.017677], [5.523968, 2.761982, 10.077583], [5.523952, 2.761967, 18.137489], [2.76198, -1e-06, 6.04223], [2.761964, 5.523984, 14.102136], [0.0, 2.761988, 6.042229], [5.523984, 2.761973, 14.102135], [5.523968, 2.761958, 22.162041], [1.378788, 1.383121, 24.17471], [1.378788, 1.383121, 32.218166], [1.378788, 1.383121, 40.261622], [4.140788, 1.378797, 24.176501], [4.140788, 1.378797, 32.219957], [4.140788, 1.378797, 40.263413], [4.140832, 1.378838, 0.000896], [1.383124, 4.145121, 24.17471], [1.383124, 4.145121, 32.218166], [1.383124, 4.145121, 40.261622], [4.145124, 4.140797, 24.176501], [4.145124, 4.140797, 32.219957], [4.145124, 4.140797, 40.263413], [4.145168, 4.140838, 0.000896], [0.000786, 0.000145, 26.186469], [0.000786, 0.000145, 34.229925], [0.000786, 0.000145, 42.273381], [2.761126, 2.762145, 26.186469], [2.761126, 2.762145, 34.229925], [2.761126, 2.762145, 42.273381], [1.378788, 1.383121, 28.198229], [1.378788, 1.383121, 36.241685], [1.378788, 1.383121, 44.285141], [4.140788, 1.378797, 28.196437], [4.140788, 1.378797, 36.239893], [4.140788, 1.378797, 44.283349], [1.383124, 4.145121, 28.198229], [1.383124, 4.145121, 36.241685], [1.383124, 4.145121, 44.285141], [4.145124, 4.140797, 28.196437], [4.145124, 4.140797, 36.239893], [4.145124, 4.140797, 44.283349], [5.523126, 5.523773, 22.164741], [5.523126, 5.523773, 30.208197], [5.523126, 5.523773, 38.251653], [5.523126, 5.523773, 46.295109], [2.762786, 2.761773, 30.208197], [2.762786, 2.761773, 38.251653], [2.762786, 2.761773, 46.295109], [5.523956, 5.523959, 24.175605], [5.523956, 5.523959, 32.219061], [5.523956, 5.523959, 40.262517], [2.761956, 2.761959, 24.175605], [2.761956, 2.761959, 32.219061], [2.761956, 2.761959, 40.262517], [2.762, 2.762, -0.0], [5.523956, 5.523959, 28.197333], [5.523956, 5.523959, 36.240789], [5.523956, 5.523959, 44.284245], [2.761956, 2.761959, 28.197333], [2.761956, 2.761959, 36.240789], [2.761956, 2.761959, 44.284245], [2.761933, 5.523956, 26.186469], [2.761933, 5.523956, 34.229925], [2.761933, 5.523956, 42.273381], [-2.1e-05, 2.761956, 26.186469], [-2.1e-05, 2.761956, 34.229925], [-2.1e-05, 2.761956, 42.273381], [2.761979, 5.523962, 22.164741], [2.761979, 5.523962, 30.208197], [2.761979, 5.523962, 38.251653], [2.761979, -3.8e-05, 46.295109], [5.523933, 2.761962, 30.208197], [5.523933, 2.761962, 38.251653], [5.523933, 2.761962, 46.295109]]}, "structure_after_relaxing_A": {"symbols": ["O", "O", "O", "O", "O", "O", "O", "O", "O", "O", "O", "O", "O", "O", "O", "O", "O", "O", "O", "O", "O", "O", "O", "O", "O", "O", "O", "O", "O", "O", "O", "O", "O", "Ta", "Ta", "Ta", "Nb", "Nb", "Nb", "Nb", "Nb", "Nb", "Nb", "Nb", "K", "K", "K", "K", "K", "K", "K", "K", "K", "K", "K", "O", "O", "O", "O", "O", "O", "O", "O", "O", "O", "O", "O", "O", "O", "O", "O", "O", "O", "O", "O", "O", "O", "O", "O", "O", "O", "O", "O", "O", "O", "O", "O", "O", "O", "O", "O", "O", "O", "O", "Ta", "Ta", "Ta", "Ta", "Ta", "Ta", "Ta", "Ta", "Ta", "Ta", "Ta", "Ta", "Ta", "K", "K", "K", "K", "K", "K", "K", "K", "K", "K", "K", "K", "K"], "cell": [[5.524, 0.0, 0.0], [0.0, 5.524, 0.0], [-4.4e-05, -4.1e-05, 48.305974]], "positions": [[1.381085, 1.38109, 48.309103], [1.381105, 1.381789, 8.059885], [1.381333, 1.381617, 16.119516], [4.142185, 1.381111, 8.059933], [4.142246, 1.381266, 16.119569], [1.381383, 4.143057, 48.309105], [1.381783, 4.142859, 8.059879], [1.381668, 4.142537, 16.119504], [4.142863, 4.142181, 8.059927], [4.142584, 4.142202, 16.119577], [0.00012, 0.00012, 2.013819], [2.4e-05, 5.523986, 10.070507], [1.2e-05, 5.523847, 18.129815], [2.762035, 2.762123, 2.013887], [2.761931, 2.761977, 10.077193], [2.761918, 2.761854, 18.137757], [1.380285, 1.380813, 4.030969], [1.379897, 1.380592, 12.089878], [1.380277, 1.380609, 20.148106], [4.143303, 1.380365, 4.030917], [4.143365, 1.379902, 12.089836], [4.143133, 1.380176, 20.147936], [1.380728, 4.143798, 4.030986], [1.380587, 4.144053, 12.089882], [1.380703, 4.143444, 20.148087], [4.143715, 4.143392, 4.030902], [4.144055, 4.143363, 12.089839], [4.143577, 4.143007, 20.147947], [5.523966, 5.523993, 6.049337], [5.523928, 5.523969, 14.109211], [2.762021, 2.761991, 6.041574], [2.762021, 2.761978, 14.102525], [2.761977, 2.761772, 22.164176], [-0.000138, 0.000216, 0.002974], [5.523984, 5.523985, 8.059906], [5.523962, 5.523906, 16.119684], [2.761984, 2.761985, 8.059906], [2.761964, 2.761907, 16.119749], [5.524026, 5.524082, 4.030157], [5.523976, 5.523977, 12.089859], [5.523931, 5.523817, 20.149358], [2.762005, 2.762082, 4.029084], [2.761976, 2.761977, 12.089859], [2.761954, 2.761813, 20.149221], [2.761998, 5.524175, 2.023312], [2.761988, 5.523971, 10.077582], [2.761947, 5.523844, 18.137464], [5.524035, 2.762178, 2.023315], [5.523968, 2.761982, 10.077583], [5.523988, 2.761847, 18.137464], [2.761971, 9e-06, 6.041813], [2.761964, 5.523984, 14.102136], [-3.1e-05, 2.762002, 6.041813], [5.523984, 2.761973, 14.102135], [5.523903, 2.761776, 22.15371], [1.38023, 1.381458, 24.173874], [1.378788, 1.383121, 32.218166], [1.380601, 1.38137, 40.262524], [4.142243, 1.380133, 24.17416], [4.140788, 1.378797, 32.219957], [4.142594, 1.380547, 40.263262], [4.14265, 1.380576, 0.003269], [1.381545, 4.143476, 24.173867], [1.383124, 4.145121, 32.218166], [1.381413, 4.143353, 40.262519], [4.143564, 4.142167, 24.174174], [4.145124, 4.140797, 32.219957], [4.14341, 4.142554, 40.263275], [4.143654, 4.142351, 0.003272], [0.000229, -0.000118, 26.186953], [0.000786, 0.000145, 34.229925], [0.00039, 8.9e-05, 42.274178], [2.761667, 2.761879, 26.186976], [2.761126, 2.762145, 34.229925], [2.761757, 2.762089, 42.273968], [1.380471, 1.38143, 28.197561], [1.378788, 1.383121, 36.241685], [1.380435, 1.381822, 44.285595], [4.142441, 1.380424, 28.196969], [4.140788, 1.378797, 36.239893], [4.142332, 1.380405, 44.28528], [1.381485, 4.143384, 28.197568], [1.383124, 4.145121, 36.241685], [1.381856, 4.143725, 44.285593], [4.143452, 4.142365, 28.196966], [4.145124, 4.140797, 36.239893], [4.143757, 4.1423, 44.285288], [5.523688, 5.523761, 22.163458], [5.523322, 5.523925, 30.208211], [5.523126, 5.523773, 38.251653], [5.52395, 5.524013, 46.29632], [2.762606, 2.76192, 30.208273], [2.762786, 2.761773, 38.251653], [2.762296, 2.762015, 46.296345], [5.523934, 5.523805, 24.175286], [5.523956, 5.523959, 32.219061], [5.523994, 5.52396, 40.263019], [2.761895, 2.761806, 24.176051], [2.761956, 2.761959, 32.219061], [2.762033, 2.76196, 40.262779], [2.761904, 2.762217, 0.000853], [5.523946, 5.523902, 28.197352], [5.523956, 5.523959, 36.240789], [5.524108, 5.524065, 44.285623], [2.761982, 2.761901, 28.197629], [2.761956, 2.761959, 36.240789], [2.762083, 2.762065, 44.284877], [2.762005, 5.523861, 26.186322], [2.761933, 5.523956, 34.229925], [2.762111, 5.524041, 42.27419], [-9.2e-05, 2.76185, 26.186325], [-2.1e-05, 2.761956, 34.229925], [4e-05, 2.762041, 42.274195], [2.761868, 5.523788, 22.153853], [2.761925, 5.523949, 30.208144], [2.761979, 5.523962, 38.251653], [2.762025, 9.1e-05, 46.2972], [5.523998, 2.761948, 30.208141], [5.523933, 2.761962, 38.251653], [5.524087, 2.762094, 46.297202]]}}, "run_times": ["r²SCAN relaxation of a strained layer in the DFT code, 4 runs (20 atoms): 23 to 46 s each on 16 vCPUs (AMD EPYC, Intel Xeon).", "r²SCAN bands and permittivity of a strained layer in the DFT code, 2 runs (20 atoms): 78 to 101 s each on 16 vCPUs (Intel Xeon).", "r²SCAN, HSE06, dielectric-dependent hybrid and spin–orbit levels of a strained layer in the DFT code, 2 runs (20 atoms): 190 to 208 s each on 16 vCPUs (Intel Xeon).", "r²SCAN relaxation of the superlattice (120 atoms): 482 s on 16 vCPUs (Intel Xeon)."]}